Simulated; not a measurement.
{"formula": "Mg5ZnIn8", "space_group": "I-4", "property": "Bader charges", "method": {"name": "r²SCAN, with Bader's analysis of the density", "program": "our DFT code", "known_error": "In our tests on over 100 crystals, our DFT code's and VASP's mean charges of an element differed by 0.01 e in the median, and by about 0.3 e at most, in perchlorates, where our DFT code's match a calculation with all the electrons."}, "notes": ["Sites are numbered by element in the order of the structure's list, and are given only where an element's atoms differ by 0.05 e or more.", "A Bader charge is not an oxidation state: in a salt it's usually smaller, and in an alloy it also counts how the atoms share the space.", "Our own script averages the atoms' charges, and gives any maximum of the density on a bond between two like atoms of a non-metal or metalloid to those atoms.", "Electrons between the atoms, as in an electride, count as an atom's unless the density has a maximum there."], "values": {"mean_charges_e": {"Mg": 1.4, "Zn": -0.08, "In": -0.87}, "charges_of_unlike_sites_e": {"In1": -0.44, "In2": -1.3}, "mean_basin_volumes_Å3": {"Mg": 8.6, "Zn": 18.9, "In": 34.2}}, "structure": {"cell": {"a": 8.923, "c": 8.429}, "sites": [["Mg", "2a", 0, 0, 0], ["Mg", "8g", 0.0963, 0.1725, 0.6135], ["Zn", "2c", 0, 0.5, 0.25], ["In", "8g", 0.0562, 0.3408, 0.9301], ["In", "8g", 0.1253, 0.2104, 0.2585]], "relaxed_in": "r²SCAN", "starting_structure": "a calculated one from the Alexandria database"}, "ground_state": {"method": "r²SCAN", "program": "our DFT code", "energy_above_hull_meV_per_atom": 91, "magnetic_order": "none"}, "run_times": {"this_property": ["Our DFT code, r²SCAN single point with Bader charges (14 atoms, 256 k-points): 22 s on 16 vCPUs (Intel Xeon)."]}}